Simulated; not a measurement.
{"material": "amorphous SnO₂", "defect": "P in place of O", "method": "These results are calculated by density functional theory, in the hybrid HSE06 unless a key names another functional. The film is modelled by 6 periodic cells, with no surface, which were chosen from 8 for a low energy and a wide gap. First the learned potential PET-MAD-S 1.6 quenched them from the melt at about 60 K/ps, with springs to keep hot anions from pairing. r²SCAN then aged each by keeping whichever of over 100 local disturbances lowered it, and r²SCAN+rVV10 relaxed it to zero stress. Plain r²SCAN then relaxed its atoms once more. Each site is a random O atom of a cell. The film only relaxes about the defect, and isn't melted or annealed with it, so an impurity that was there during growth may be bonded otherwise. Our plane-wave PAW DFT code relaxed each charge at fixed volume and spin, first in r²SCAN (500 eV) from distorted starts and from the neighbouring charges' structures, and then in HSE06 (450 eV) from the best of those, at the k-point (¼, ¼, ¼), with Γ too for the band edges. Spin–orbit coupling and zero-point motion are left out. Charged cells have Kumagai and Oba's correction, and vertical levels that of Gake et al., both in our own code, with the film's dielectric constants from perturbation theory in r²SCAN, at Γ in one to three of its cells.", "known_error": "In our tests, mostly on vacancies, H and main-group guests in oxides and nitrides, a site's thermodynamic level in HSE06 moved by 0.05 eV in VASP at the same structures (root mean square), by 0.2 in a cell four times as large, and by 0.2 with 60% more starts, which moved a mean of six sites by 0.1. Most hardly moved, and a few by 1 eV or more. Those starts moved HSE06's vertical levels by 0.4 eV, and formation energies in both HSE06 and r²SCAN by 0.2, apart from two sites in Si₃N₄. Where we compared them, HSE06's gaps of such cells lay from about 1.5 eV under measured ones (SiO₂ and AlN) to about 1 over (Nb₂O₅), so whether a level near an edge is in a real film's gap isn't settled.", "check_against_measurements": "In HSE06, eleven vertical levels in amorphous oxides were 0.9 eV from measured absorption, photoemission and detrapping energies (root mean square), which misses our bar of 0.6, though an absorption also has the attraction that these leave out. The error in a change was 1.2 eV, against 2.1 for predicting none. HSE06's thermodynamic levels in two silicate glasses failed against redox potentials in melts: under 80% of pairs were in order, and changes were worse than predicting none. A melt compensates each charge and these cells don't, and the errors follow the defect's charge, by about 1 eV for each unit.", "definitions": "A level is the Fermi level at which two relaxed charges are equal in energy, whatever barrier lies between them. A vertical level keeps the atoms of its first charge, and has no attraction between electron and hole. Each method's edges are its own highest filled and lowest empty levels of the same cell with nothing added. They can be tail states, and they and the film's own traps can lie on the miscoordinated atoms that a fast quench leaves. U is the level at which a charge gains an electron less that at which it loses one. It is given only at sites where every carrier is on or beside the defect, so its mean needn't be the difference of the mean levels. A carrier counts as spread if under about half of it lies in a sphere of 15 atoms' volume. So small a cell can't hold a shallow, hydrogen-like state. A state with no unpaired electron is spin-restricted. Each method has its own state of each charge, which is the lowest that it found, except that one with a spread carrier has to be 0.7 eV lower to count, and one with a carrier trapped elsewhere 0.5 eV. Charges that weren't tried can be lower, as the film itself can trap further carriers. A bond is any contact within 0.45 Å of the covalent radii's sum that no third atom bridges at over 80°. Formation energies have the Fermi level at the method's own valence edge, and exchange atoms with black P and O₂ molecules. They leave out what the glass itself gained, where undoing the defect shows a gain. An atom's spin or share is that in its Voronoi cell.", "charges_tried": ["+1", "0", "−1"], "site": "2 of 6", "place_angstrom": [8.17, 4.74, 6.55], "bonds_of_the_O_that_was_there_in_r2scan": "Sn at 2.03, Sn at 2.04, Sn at 2.15 Å", "the_host_cells_atoms_by_number_of_bonds_in_r2scan": {"O": {"2": 4, "3": 56, "4": 10}, "Sn": {"5": 3, "6": 23, "7": 9}}, "structure_before_relaxing_made_from_the_r2scan_host": {"lattice_angstrom": [[10.684, 0.079, 0.091], [0.08, 10.885, -0.534], [0.09, -0.547, 10.943]], "positions_angstrom": {"O1": [8.54, 5.95, 9.54], "O2": [9.64, 9.65, 10.54], "O3": [2.0, 9.59, 6.61], "O4": [3.53, 5.63, 8.74], "O5": [5.87, 1.41, 10.62], "O6": [6.85, 0.11, 1.26], "O7": [3.87, 0.98, 1.04], "O8": [8.91, 6.04, 1.43], "O9": [4.25, 3.49, 10.02], "O10": [4.95, 7.93, 4.09], "O11": [1.84, 1.67, 6.07], "O12": [7.99, 8.51, 0.15], "O13": [8.83, 10.23, 6.67], "O14": [2.06, 0.23, 3.37], "O15": [10.3, 2.63, 3.07], "O16": [9.16, 7.64, 7.23], "O17": [1.13, 5.46, -0.35], "O18": [10.37, 3.08, 8.44], "O19": [6.33, 6.54, 7.89], "O20": [7.32, 1.77, 6.34], "O21": [7.61, 7.57, 5.33], "O22": [5.47, 6.43, 10.62], "O23": [8.42, 0.75, 9.79], "O24": [5.09, 8.65, 7.17], "O25": [8.56, 5.65, 3.9], "O26": [0.25, 7.4, 5.25], "O27": [2.28, 2.73, 3.47], "O28": [2.45, 8.67, 4.12], "O29": [8.01, 2.98, 4.08], "O30": [2.71, 10.86, 9.08], "O31": [10.23, 0.19, 2.75], "O32": [5.16, 9.18, 9.87], "O33": [7.83, -0.03, 3.62], "O34": [2.99, 7.88, 9.74], "O35": [3.17, 7.04, 6.53], "O36": [9.96, 8.47, 2.33], "O37": [4.56, 3.54, 1.83], "O38": [2.04, 3.08, 0.85], "O39": [3.33, 5.92, 1.43], "O40": [6.21, 5.95, 1.94], "O41": [7.56, 8.81, 8.74], "O42": [4.84, 2.38, 5.44], "O43": [2.49, 4.12, 6.51], "O44": [5.7, 3.92, 7.39], "O45": [1.6, 10.46, 0.39], "O46": [0.34, 8.66, 8.39], "O47": [0.48, 5.07, 2.32], "O48": [5.03, 0.73, 3.43], "O49": [10.56, 10.27, 4.71], "O50": [9.55, 3.29, 11.33], "O51": [2.69, 5.81, 3.93], "O52": [1.7, 7.96, 1.78], "O53": [6.39, -0.06, 8.2], "O54": [0.21, 0.35, 8.24], "O55": [5.79, 5.1, 4.61], "O56": [9.85, 1.99, 6.09], "O57": [2.15, 2.53, 8.98], "O58": [0.2, 1.68, 0.08], "O59": [10.86, 7.25, 10.48], "O60": [7.4, 2.97, 1.64], "O61": [6.3, 10.06, 5.16], "O62": [7.15, 8.34, 2.58], "O63": [0.75, 5.83, 7.62], "O64": [4.14, 1.62, 8.04], "O65": [10.81, 4.8, 5.43], "O66": [3.81, -0.05, 5.98], "O67": [7.86, 2.95, 8.66], "O68": [4.33, 9.07, 1.82], "O69": [6.73, 4.84, -0.43], "Sn70": [3.39, 7.47, 2.79], "Sn71": [6.72, -0.47, 10.16], "Sn72": [9.26, 6.26, 5.73], "Sn73": [3.28, 1.38, 4.55], "Sn74": [2.43, 4.4, 2.45], "Sn75": [11.27, 3.11, 10.31], "Sn76": [6.7, 6.65, 3.78], "Sn77": [5.98, 9.79, 3.19], "Sn78": [-0.05, 9.17, 6.4], "Sn79": [3.5, 9.87, 0.16], "Sn80": [9.11, 4.2, 2.53], "Sn81": [7.84, 2.51, 10.61], "Sn82": [1.68, 6.39, 9.24], "Sn83": [3.55, 2.18, -0.57], "Sn84": [7.34, 6.72, 0.41], "Sn85": [6.68, 3.61, 5.5], "Sn86": [8.7, 9.86, 1.45], "Sn87": [0.61, 3.25, 6.6], "Sn88": [1.08, 1.45, 1.98], "Sn89": [4.81, 7.34, 8.83], "Sn90": [10.78, 6.82, 1.3], "Sn91": [2.24, 0.61, 7.71], "Sn92": [4.94, 5.12, 0.56], "Sn93": [7.27, 4.88, 8.37], "Sn94": [0.85, 9.46, 3.05], "Sn95": [3.68, 8.76, 5.74], "Sn96": [0.62, 10.27, 9.58], "Sn97": [3.81, 3.76, 8.0], "Sn98": [8.89, 1.33, 7.81], "Sn99": [5.7, 1.81, 1.82], "Sn100": [1.74, 5.98, 5.78], "Sn101": [5.56, 0.88, 6.69], "Sn102": [9.27, 7.87, 9.33], "Sn103": [7.16, 8.94, 6.75], "Sn104": [9.19, 1.29, 4.32], "P105": [8.17, 4.74, 6.55]}}, "gap_in_hse06_ev": 2.18, "gap_in_r2scan_ev": 1.09, "levels": [{"charges": "+1/0", "above_valence_edge_in_hse06_ev": null, "below_conduction_edge_in_hse06_ev": null, "notes_on_hse06": ["Here there is no value, as a carrier is spread over the cell at charge 0."]}, {"charges": "0/−1", "above_valence_edge_in_hse06_ev": null, "below_conduction_edge_in_hse06_ev": null, "notes_on_hse06": ["Here there is no value, as a carrier is spread over the cell at charge 0."]}, {"charges": "+1/−1", "above_valence_edge_in_hse06_ev": 2.99, "below_conduction_edge_in_hse06_ev": -0.82, "above_valence_edge_in_r2scan_ev": 2.15, "notes_on_hse06": ["Here it lies above the conduction edge, so charge −1 is at best metastable."]}], "vertical_levels": [{"from_charge": "−1", "to_charge": "0", "above_valence_edge_in_hse06_ev": 1.07, "below_conduction_edge_in_hse06_ev": 1.11}], "states_in_hse06": [{"charge": "+1", "unpaired_electrons": 0, "carriers": "on or beside the defect", "lowest_of_the_charges_tried_at_fermi_levels": "throughout the gap", "formation_energy_in_r2scan_ev": 2.79, "correction_included_in_hse06_ev": 0.22, "bonds_of_the_added_P": "O at 1.62, O at 1.74, Sn at 2.42, Sn at 2.58, Sn at 2.72 Å", "new_bonds_between_anions": ["O18–P105 at 1.62 Å", "O67–P105 at 1.74 Å"], "other_minima": [{"uncorrected_energy_over_this_in_hse06_ev": -0.58, "unpaired_electrons": 0, "carriers": "some spread over the cell"}], "unpaired_electrons_tried_in_either_method": [0, 2], "starts": {"HSE06": 2, "r²SCAN": 16}, "largest_force_ev_per_angstrom": 0.025, "relaxed_positions_of_atoms_that_moved_over_0.15_angstrom": {"O1": [8.33, 6.31, 9.73], "O2": [9.7, 9.85, 10.75], "O3": [2.02, 9.47, 6.83], "O4": [3.52, 5.89, 8.7], "O5": [5.97, 1.55, 10.63], "O6": [7.03, 0.41, 1.35], "O7": [4.01, 1.06, 1.09], "O8": [9.01, 6.22, 1.37], "O10": [5.02, 7.8, 3.99], "O12": [7.85, 8.89, 0.21], "O13": [8.85, 9.94, 6.54], "O14": [2.0, 0.11, 3.46], "O15": [9.96, 2.72, 3.15], "O17": [1.23, 5.72, -0.46], "O18": [10.04, 4.09, 7.77], "O19": [6.21, 6.99, 7.66], "O20": [7.3, 1.39, 6.08], "O21": [7.7, 7.33, 5.23], "O22": [5.66, 6.39, 10.33], "O24": [4.8, 9.06, 7.42], "O25": [8.46, 5.3, 3.79], "O26": [0.18, 7.2, 5.02], "O27": [2.25, 2.62, 3.29], "O28": [2.51, 8.54, 4.16], "O29": [7.11, 2.54, 3.78], "O30": [2.47, 11.19, 9.17], "O31": [10.1, 0.27, 3.14], "O32": [5.19, 9.34, 10.06], "O33": [7.73, -0.28, 3.77], "O34": [2.97, 8.1, 9.89], "O35": [3.49, 6.85, 6.17], "O38": [2.29, 3.22, 0.59], "O39": [3.49, 5.93, 1.32], "O40": [6.29, 5.85, 1.8], "O41": [7.54, 8.99, 8.75], "O42": [4.76, 2.26, 5.61], "O44": [5.56, 4.14, 7.49], "O45": [1.54, 10.69, 0.46], "O46": [0.08, 9.09, 8.49], "O47": [0.56, 4.95, 1.97], "O49": [10.83, 10.04, 5.03], "O50": [9.63, 3.62, 10.83], "O51": [2.7, 5.72, 3.72], "O53": [6.59, 0.28, 8.29], "O54": [0.14, 0.8, 8.34], "O57": [1.73, 2.99, 8.55], "O58": [0.12, 1.98, 0.43], "O59": [10.84, 7.4, 10.42], "O60": [7.64, 3.23, 1.39], "O61": [6.17, 9.74, 5.33], "O62": [7.12, 8.14, 2.54], "O63": [1.01, 6.74, 7.38], "O64": [3.99, 1.56, 8.15], "O65": [11.06, 4.69, 5.23], "O67": [8.12, 2.79, 8.22], "O69": [6.71, 4.75, -0.73], "Sn71": [6.74, -0.34, 10.28], "Sn72": [9.32, 6.0, 5.6], "Sn74": [2.59, 4.33, 2.28], "Sn75": [11.52, 3.31, 10.43], "Sn76": [6.68, 6.45, 3.75], "Sn77": [5.96, 9.62, 3.27], "Sn78": [0.03, 8.72, 6.49], "Sn79": [3.45, 10.06, 0.35], "Sn80": [9.21, 4.32, 2.17], "Sn81": [7.96, 2.6, 10.34], "Sn82": [1.71, 6.67, 9.19], "Sn83": [3.78, 2.15, -0.57], "Sn84": [7.34, 7.08, 0.62], "Sn85": [6.45, 3.5, 5.58], "Sn86": [8.77, 10.01, 1.57], "Sn87": [0.69, 3.15, 6.46], "Sn88": [0.85, 1.4, 2.25], "Sn89": [4.74, 7.68, 8.89], "Sn90": [10.88, 6.93, 1.21], "Sn92": [5.05, 5.09, 0.41], "Sn93": [6.95, 5.39, 8.55], "Sn94": [0.85, 9.35, 3.27], "Sn96": [0.48, 10.67, 9.68], "Sn97": [3.66, 3.95, 8.01], "Sn98": [8.71, 0.92, 7.66], "Sn99": [5.99, 2.0, 2.08], "Sn100": [1.85, 5.98, 5.59], "Sn101": [5.47, 0.66, 6.77], "Sn102": [9.22, 8.12, 9.43], "Sn103": [7.29, 8.61, 6.75], "Sn104": [8.71, 1.42, 4.38], "P105": [8.53, 4.14, 7.2]}}, {"charge": "0", "unpaired_electrons": 1, "carriers": "some spread over the cell", "bonds_of_the_added_P": "O at 1.62, O at 1.75, Sn at 2.42, Sn at 2.57, Sn at 2.70 Å", "new_bonds_between_anions": ["O18–P105 at 1.62 Å", "O67–P105 at 1.75 Å"], "atoms_with_most_spin": [{"atom": "Sn77", "spin": 0.04, "from_the_added_atom_angstrom": 6.9, "bonds": "O at 2.02, O at 2.09, O at 2.09, O at 2.10, O at 2.18, O at 2.26 Å"}], "other_minima": [{"uncorrected_energy_over_this_in_hse06_ev": 0.81, "unpaired_electrons": 1, "carriers": "on or beside the defect"}, {"uncorrected_energy_over_this_in_hse06_ev": 1.18, "unpaired_electrons": 1, "carriers": "on or beside the defect"}], "unpaired_electrons_tried_in_either_method": [1], "starts": {"HSE06": 3, "r²SCAN": 14}, "largest_force_ev_per_angstrom": 0.007, "relaxed_positions_of_atoms_that_moved_over_0.15_angstrom": {"O1": [8.33, 6.3, 9.73], "O2": [9.71, 9.82, 10.73], "O3": [2.01, 9.45, 6.8], "O4": [3.53, 5.87, 8.7], "O5": [5.97, 1.54, 10.62], "O6": [7.04, 0.41, 1.35], "O7": [4.01, 1.05, 1.09], "O8": [9.0, 6.21, 1.36], "O9": [4.14, 3.53, 9.92], "O10": [5.02, 7.79, 3.99], "O12": [7.84, 8.88, 0.21], "O13": [8.86, 9.94, 6.55], "O15": [9.96, 2.71, 3.14], "O17": [1.22, 5.69, -0.47], "O18": [10.03, 4.08, 7.76], "O19": [6.21, 6.99, 7.65], "O20": [7.31, 1.37, 6.08], "O21": [7.71, 7.33, 5.22], "O22": [5.66, 6.38, 10.32], "O24": [4.76, 9.07, 7.43], "O25": [8.46, 5.29, 3.78], "O26": [0.19, 7.19, 5.02], "O27": [2.25, 2.62, 3.28], "O28": [2.51, 8.53, 4.15], "O29": [7.12, 2.53, 3.79], "O30": [2.48, 11.17, 9.15], "O31": [10.11, 0.26, 3.11], "O32": [5.19, 9.33, 10.06], "O33": [7.75, -0.3, 3.77], "O34": [2.97, 8.08, 9.88], "O35": [3.49, 6.84, 6.17], "O38": [2.28, 3.2, 0.57], "O39": [3.47, 5.93, 1.3], "O40": [6.28, 5.85, 1.79], "O41": [7.55, 8.98, 8.75], "O42": [4.78, 2.25, 5.62], "O44": [5.57, 4.13, 7.49], "O45": [1.54, 10.67, 0.44], "O46": [0.1, 9.07, 8.47], "O47": [0.56, 4.96, 1.97], "O48": [5.02, 0.59, 3.49], "O49": [10.8, 10.03, 5.0], "O50": [9.62, 3.61, 10.83], "O51": [2.71, 5.71, 3.72], "O53": [6.59, 0.27, 8.3], "O54": [0.14, 0.78, 8.33], "O57": [1.72, 2.99, 8.52], "O58": [0.11, 1.96, 0.39], "O59": [10.84, 7.38, 10.41], "O60": [7.63, 3.23, 1.39], "O61": [6.17, 9.71, 5.35], "O62": [7.12, 8.11, 2.54], "O63": [1.01, 6.7, 7.37], "O64": [3.99, 1.56, 8.15], "O65": [11.07, 4.68, 5.23], "O67": [8.12, 2.78, 8.23], "O69": [6.7, 4.74, -0.73], "Sn71": [6.75, -0.35, 10.28], "Sn72": [9.33, 5.98, 5.6], "Sn74": [2.58, 4.32, 2.27], "Sn75": [11.51, 3.28, 10.41], "Sn76": [6.69, 6.44, 3.75], "Sn77": [5.97, 9.61, 3.27], "Sn78": [0.03, 8.72, 6.47], "Sn79": [3.45, 10.04, 0.35], "Sn80": [9.21, 4.31, 2.17], "Sn81": [7.95, 2.59, 10.34], "Sn82": [1.71, 6.64, 9.18], "Sn83": [3.78, 2.14, -0.57], "Sn84": [7.33, 7.07, 0.62], "Sn85": [6.46, 3.47, 5.58], "Sn86": [8.77, 10.01, 1.55], "Sn87": [0.7, 3.14, 6.46], "Sn88": [0.87, 1.41, 2.23], "Sn89": [4.73, 7.67, 8.88], "Sn90": [10.88, 6.92, 1.2], "Sn92": [5.04, 5.09, 0.4], "Sn93": [6.95, 5.39, 8.54], "Sn94": [0.85, 9.36, 3.24], "Sn96": [0.48, 10.65, 9.66], "Sn97": [3.67, 3.92, 7.99], "Sn98": [8.72, 0.92, 7.67], "Sn99": [5.99, 2.0, 2.09], "Sn100": [1.86, 5.96, 5.58], "Sn101": [5.47, 0.65, 6.77], "Sn102": [9.23, 8.11, 9.42], "Sn103": [7.31, 8.6, 6.75], "Sn104": [8.74, 1.41, 4.37], "P105": [8.52, 4.14, 7.2]}}, {"charge": "−1", "unpaired_electrons": 0, "formation_energy_in_r2scan_ev": 7.1, "correction_included_in_hse06_ev": -0.01, "bonds_of_the_added_P": "Sn at 2.35, Sn at 2.41, Sn at 2.53, Sn at 2.85 Å", "unpaired_electrons_tried_in_either_method": [0], "starts": {"HSE06": 1, "r²SCAN": 12}, "largest_force_ev_per_angstrom": 0.035, "relaxed_positions_of_atoms_that_moved_over_0.15_angstrom": {"O1": [8.47, 6.09, 9.54], "O6": [7.01, 0.27, 1.3], "O8": [8.97, 6.16, 1.27], "O15": [9.98, 2.71, 3.05], "O16": [9.15, 7.82, 7.16], "O18": [10.42, 2.89, 8.32], "O25": [8.5, 5.58, 3.74], "O29": [7.13, 2.44, 3.82], "O31": [10.15, 0.27, 2.85], "O33": [7.81, -0.26, 3.67], "O43": [2.43, 4.06, 6.65], "O49": [10.59, 10.07, 4.77], "O50": [9.56, 3.38, 11.12], "O55": [5.64, 5.11, 4.51], "O56": [9.83, 1.77, 5.92], "O60": [7.49, 3.22, 1.55], "O62": [7.05, 8.23, 2.54], "O65": [11.14, 4.64, 5.13], "Sn72": [9.27, 6.47, 5.59], "Sn80": [9.16, 4.37, 2.24], "Sn83": [3.57, 2.18, -0.37], "Sn85": [6.42, 3.57, 5.44], "Sn87": [0.52, 3.15, 6.4], "Sn99": [5.93, 1.91, 2.08], "Sn104": [8.83, 1.37, 4.25], "P105": [8.6, 4.38, 6.44]}}]}